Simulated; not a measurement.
{"formula": "TlGaSb2O8", "space_group": "Cmmm", "property": "orbital make-up of the electronic states", "method": {"name": "r²SCAN, with Löwdin's projections of the states", "program": "our DFT code", "known_error": "In our tests on 61 crystals, our DFT code and VASP agreed within 0.05 eV on a centre and 1 point on a share nine times in ten, but another choice of orbitals often changes a share by 10 to 60% of itself, and typically moves a centre by 0.1 eV, or by 0.3 for an early metal's d and 0.7 for a metal's p."}, "notes": ["Our DFT code projects the states on free atoms' orbitals, made orthogonal by Löwdin's method, and our own script averages over energy, so counts and shares are approximate.", "A shell's centre is the mean energy of the middle 80% of its filled states, over all its element's atoms, and its marks are the means around their 10% and 90% points. Its count includes its share of the bonds, so a formally empty shell has one too.", "What a shell has below the lowest energy that is counted, as in the 2s bands of N, O and F, is left out, so its count can be short.", "Energies are from the valence-band top, and states are counted down to −12 eV, or −17 for Tl 6s, Ga 4s and Sb 5s. A shell may have gaps between its marks, so its centre is a mean and needn't be a level. Weight in a distant band can pull a mark far out, and the centre too.", "The shares of the highest filled and the lowest empty state are means over any states that are degenerate with them. Those within 0.3 eV can differ, since a flatter band nearby can outweigh that state.", "The rest of the states lies in shells that aren't named, such as most elements' outer s, or in no orbital, as between the atoms.", "These states are calculated without spin–orbit coupling, which would split Sb 5p and Tl 6p."], "structure": {"cell": {"a": 6.543, "b": 6.957, "c": 6.303}, "sites": [["Tl", "2a", 0, 0, 0], ["Ga", "2d", 0, 0, 0.5], ["Sb", "4l", 0, 0.5, 0.2575], ["O", "4i", 0, 0.3247, 0], ["O", "4j", 0, 0.3082, 0.5], ["O", "8o", 0.2015, 0, 0.2739]], "relaxed_in": "r²SCAN", "starting_structure": "a calculated one from the Alexandria database"}, "values": {"filled_shells": {"Tl 6s": {"electrons_per_atom": 0.7, "centre_eV": -5.67, "lower_mark_eV": -7.3, "upper_mark_eV": -3.2}, "Tl 6p": {"electrons_per_atom": 0.7, "centre_eV": -3.35, "lower_mark_eV": -5.6, "upper_mark_eV": -1.6}, "Ga 4s": {"electrons_per_atom": 0.5, "centre_eV": -6.04, "lower_mark_eV": -8.3, "upper_mark_eV": -3.6}, "Ga 4p": {"electrons_per_atom": 0.7, "centre_eV": -3.94, "lower_mark_eV": -6.8, "upper_mark_eV": -2.1}, "Sb 5s": {"electrons_per_atom": 0.7, "centre_eV": -8.35, "lower_mark_eV": -10.0, "upper_mark_eV": -6.2}, "Sb 5p": {"electrons_per_atom": 1.1, "centre_eV": -4.75, "lower_mark_eV": -6.4, "upper_mark_eV": -2.9}, "O 2p": {"electrons_per_atom": 5.0, "centre_eV": -2.62, "lower_mark_eV": -6.4, "upper_mark_eV": -0.6}}, "shares_within_0.3_eV_of_the_valence_band_top_percent": {"O 2p": 94, "the rest": 6}, "shares_within_0.3_eV_of_the_conduction_band_bottom_percent": {"Sb 5s": 31, "O 2p": 16, "Tl 6s": 15, "Ga 4s": 11, "Tl 6p": 1, "the rest": 26}, "shares_of_the_highest_filled_state_percent": {"O 2p": 99, "the rest": 1}, "shares_of_the_lowest_empty_state_percent": {"Sb 5s": 33, "Tl 6s": 16, "Ga 4s": 13, "O 2p": 10, "the rest": 28}}, "ground_state": {"method": "r²SCAN", "program": "our DFT code", "energy_above_hull_meV_per_atom": 50, "magnetic_order": "none"}, "notes_on_the_results": {"notes": ["The remaining notes are on the crystal's structure and ground state.", "At its size, the gap in r²SCAN is typically 20 to 40% too narrow, by our tests, and can be under half the real one."]}, "run_times": {"this_property": ["Our DFT code, r²SCAN single point with density of states (12 atoms, 144 k-points, 1,296-point k-mesh for the density of states): 15 s on 16 vCPUs (Intel Xeon)."]}}